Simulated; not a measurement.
{"material": "amorphous In₅₀Ge₃₀Si₂₀ oxide", "nominal_atomic_percent": {"Ge": 10.91, "In": 18.18, "O": 63.64, "Si": 7.27}, "how_its_cells_were_made": "The learned potential PET-MAD-S 1.6 cooled 6 melts of about 99 atoms (starting temperature 3400 to 3800 K) at 76 to 84 K/ps, with its pressure corrected to DFT's, to 45% of their starting temperature, and then to 300 K in a few ps. VASP, in r²SCAN+rVV10 without spin, then relaxed each glass's atoms and volume at 0 K. Springs kept the hot anions from pairing. So fast a quench leaves more disorder than a real glass has, and the composition may really crystallise or unmix.", "cells": 6, "density": {"method": "The volume that VASP's r²SCAN+rVV10 gave after the learned potential's quench.", "known_error": "It was 4% from the measured density (root mean square) in 45 oxide glasses and dense films.", "g_per_cm3": 5.23}, "thermal_conductivity": {"method": "Calculated by the harmonic theory of Allen and Feldman, in r²SCAN+rVV10 without spin, by our plane-wave PAW DFT code. That relaxed each cell's atoms again at its volume, to 0.003 eV/Å, and found its force constants by perturbation theory, at 500 eV and Γ. They were interpolated to 4×4×4 wavevectors, with the long-ranged forces of the Born charges. A mode's diffusivity sums its couplings to the others by the heat flux, and we gave that sum's delta function a Gaussian's standard deviation of 1.1 to 1.2 meV, which is four spacings of the lower half of the modes. The modes have Bose–Einstein statistics, and the structure is frozen at every temperature. Anharmonicity, the long free paths of sound waves, any electrons' heat and a film's interfaces are left out.", "known_error": "It usually reads low, and it failed its check on films. For about 55 bulk oxide glasses at room temperature, it gave a median 0.8 of the measured value, and 0.65 to 1.1 for eight in ten. About a quarter of those were measured as diffusivities, which we multiplied by our own heat capacities. For 19 oxide and nitride films the median was 0.8 too, but that range was 0.5 to 1.6, and it predicted the changes between one laboratory's films no better than assuming none. In–Zn and In–Ga–Zn oxides read 0.45 to 0.75, and no oxide of Hf or Zr could be checked. Other temperatures are nearly unchecked, and the cold values can be much lower still, as Si₃N₄'s was at 100 K.", "numerical_tests": "In tests on three to fourteen oxide cells each, other k-points, a higher cutoff or HSE06 moved the value at 300 K by under 2%. Twice the atoms moved Al₂O₃'s by 2%, and SiO₂'s by −1 ± 8%. VASP's force constants, with our own sum, agreed within 3% in two cells.", "cautions": ["Some of these results are doubtful; see the notes after them."], "at_300_k_w_per_m_k": 0.632, "its_standard_error_over_the_cells": 0.01, "by_cell_at_300_k_w_per_m_k": {"1": 0.608, "2": 0.601, "3": 0.633, "4": 0.675, "5": 0.636, "6": 0.639}, "thermal_diffusivity_at_300_k_mm2_per_s": 0.277, "by_temperature_w_per_m_k": {"100 K": 0.379, "150 K": 0.485, "200 K": 0.553, "250 K": 0.599, "300 K": 0.632, "400 K": 0.673, "500 K": 0.697, "600 K": 0.711}, "notes_on_the_results": {"cautions": ["In cell 2, some interpolated modes away from Γ are imaginary, and are left out."]}}, "minimum_thermal_conductivity": {"method": "Cahill and Pohl's formula, for comparison, with the speeds of sound from Voigt's averages of VASP's r²SCAN+rVV10 elastic constants. For those a learned potential proposed how the ions follow a strain.", "known_error": "For about 75 oxides and nitrides, the value at 300 K was a median 1.0 times the measured one, and 0.7 to 1.6 for eight in ten. Such cells' Young's moduli average about a fifth under the measured ones, so the speeds are probably a tenth low.", "longitudinal_and_transverse_speeds_km_per_s": [4.81, 2.55], "at_300_k_w_per_m_k": 0.9, "at_high_temperature_w_per_m_k": 0.99}, "thermodynamics": {"method": "Our harmonic sums over the same r²SCAN+rVV10 modes of our DFT code, at constant volume.", "known_error": "They weren't checked against measurements. They leave out anharmonicity, expansion, the glass transition and the configurational entropy.", "heat_capacity_j_per_g_k": {"100 K": 0.188, "150 K": 0.275, "200 K": 0.343, "250 K": 0.395, "300 K": 0.436, "400 K": 0.492, "500 K": 0.526, "600 K": 0.547}, "vibrational_entropy_at_300_k_j_per_k_and_mole_of_atoms": 19.4, "zero_point_energy_mev_per_atom": 75.9}, "vibrations": {"method": "Our sums over the same harmonic r²SCAN+rVV10 modes and Allen–Feldman diffusivities of our DFT code, with the cells pooled. A participation ratio is 1 where all atoms share a mode's energy equally.", "known_error": "They weren't checked against measurements. In four cells of various glasses, VASP's wavenumbers agreed within about 5 cm⁻¹ (root mean square). So small a cell describes the lowest band poorly, and overstates a localised mode's participation ratio.", "columns": ["per cent of the modes", "their mean diffusivity in mm²/s", "per cent of the conductivity at 300 K", "their mean participation ratio at Γ", "per cent of the infrared intensity at Γ, by the Born charges of every cell"], "by_wavenumber_per_cm": {"0 to 100": [9.9, 0.554, 27.3, 0.26, 1.1], "100 to 200": [18.7, 0.374, 33.7, 0.35, 4.9], "200 to 300": [15.4, 0.239, 16.5, 0.38, 8.4], "300 to 400": [12.0, 0.174, 8.4, 0.3, 10.0], "400 to 500": [10.7, 0.172, 6.4, 0.24, 13.0], "500 to 600": [9.7, 0.152, 4.4, 0.18, 13.1], "600 to 700": [5.6, 0.086, 1.2, 0.11, 7.6], "700 to 800": [5.6, 0.092, 1.0, 0.08, 11.5], "800 to 900": [5.8, 0.083, 0.7, 0.08, 11.3], "900 to 1000": [3.8, 0.093, 0.4, 0.07, 9.4], "1000 to 1100": [2.1, 0.088, 0.2, 0.05, 7.4], "1100 to 1200": [0.6, 0.054, 0.0, 0.02, 2.1]}}, "dielectric_response": {"method": "Perturbation theory in r²SCAN+rVV10 by our DFT code, on a shifted 2×2×2 mesh, with the ions' part from the harmonic modes at Γ. One soft mode can dominate that part in a cell, so these are medians over every cell.", "known_error": "These weren't themselves checked against measurements. In 356 oxide cells both constants were a median 2% above those of a method in VASP, whose static constant erred by about 25% against measured oxides. That one was 1.6 to 1.8 times too high for five of nine films with much La or Zr, and only 0.4 to 0.6 of the four highest measured constants, those of Nb₂O₅, SrTa₂O₆, LaLuO₃ and a bismuth borate.", "electronic_dielectric_constant": 3.51, "static_dielectric_constant": 11.4, "mean_born_charges_e": {"Ge": 3.4, "In": 3.27, "O": -1.9, "Si": 3.32}}, "run_times": ["r²SCAN+rVV10 relaxation, perturbation theory with a field and Allen–Feldman sums in our DFT code, 6 runs (99 atoms): 510 to 755 s each on 16 vCPUs (AMD EPYC)."]}